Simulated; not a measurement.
{"formula": "CsAgMnTe3", "space_group": "P2_1/m", "property": "relaxed structure and formation energy", "method": {"name": "r²SCAN+rVV10", "program": "dft"}, "notes": ["A learned potential took the relaxation's first steps, and DFT finished it. No distortion of lower symmetry was looked for, except any that an order of spins or orbitals brings, so the crystal may be unstable against one.", "The values with spin–orbit coupling rest on a further run, with no atom moved and the spins started along c. All the others leave it out.", "The hull is built from a list of measured and predicted phases of these elements, in the same method. Most of those were relaxed by a learned potential and then loosely by DFT, which in a few left the potential's cell as it was.", "In our tests the cohesive energies of 22 transition metals missed by 0.4 eV per atom on average, and a compound carries its elements' errors in proportion.", "The states at the Fermi level are averaged over about 0.1 eV.", "A label such as Te1 counts that element's sites, in the structure's order.", "The formation energy is relative to bcc Cs, fcc Ag, antiferromagnetic δ-Mn (lower in r²SCAN+rVV10 than its usual form) and trigonal Te.", "Our list of phases has no other structure of this formula, so none was compared.", "r²SCAN+rVV10 can give a metal moments that are too large, or that the real one lacks, and can choose the wrong order."], "caution": "Some of these results are doubtful; see the notes after them.", "values": {"formation_energy_eV_per_atom": -0.569, "energy_above_hull_meV_per_atom": 92, "cohesive_energy_eV_per_atom": 3.06, "band_gap_eV": 0.0, "states_at_fermi_level_per_eV_per_atom": 0.39, "unenhanced_sommerfeld_coefficient_mJ_per_K2_per_mol_of_atoms": 0.92, "density_g_per_cm3": 5.94, "volume_Å3_per_atom": 31.61, "magnetic_order": "ferromagnetic", "kind_of_order_is_decided_in_this_method": false, "net_moment_μB_per_formula_unit": 3.14, "formation_energy_with_spin_orbit_eV_per_atom": -0.568, "band_gap_with_spin_orbit_eV": 0.0, "states_at_fermi_level_with_spin_orbit_per_eV_per_atom": 0.41, "dimensions_of_bonding": 3, "is_polar": false, "nearest_neighbours_Å": {"Mn–Te": 2.74, "Ag–Te": 2.82, "Cs–Te": 3.78}, "neighbours": {"Cs": "8 Te at 3.78 to 4.16 Å, 2 Ag at 4.11 Å and 2 Cs at 4.15 Å", "Ag": "4 Te (1 at 2.82, 2 at 2.85 and 1 at 2.86 Å) and 2 Ag at 2.86 Å [AgTe₄ tetrahedron, angles 93 to 120°]", "Mn": "6 Te at 2.74 to 2.78 Å [MnTe₆ octahedron, angles 80 to 105°]", "Te1": "2 Mn at 2.78 Å, 1 Ag at 2.82 Å and 3 Cs (2 at 3.81 and 1 at 4.06 Å)", "Te2": "3 Mn (1 at 2.74 and 2 at 2.77 Å) and 2 Cs at 3.82 Å", "Te3": "1 Mn at 2.75 Å, 3 Ag (2 at 2.85 and 1 at 2.86 Å) and 3 Cs (2 at 3.78 and 1 at 4.16 Å)"}, "shortest_distances_of_other_pairs_Å": {"Ag–Mn": 3.49}, "lowest_mixture_of_other_formulas": [{"formula": "CsAgMnTe2", "space_group": "Imma", "share_of_atoms": 0.833, "formation_energy_eV_per_atom": -0.793, "structure_is_from": "our own calculations"}, {"formula": "Te", "share_of_atoms": 0.167}], "energy_above_that_mixture_meV_per_atom": 92}, "structure": {"cell": {"a": 9.233, "b": 4.149, "c": 10.759, "beta": 113.03}, "sites": [["Cs", "2e", 0.248, 0.25, 0.283], ["Ag", "2e", 0.0605, 0.25, 0.5986], ["Mn", "2e", 0.688, 0.25, 0.1487], ["Te", "2e", 0.1257, 0.25, 0.8772], ["Te", "2e", 0.5202, 0.25, 0.8744], ["Te", "2e", 0.7365, 0.25, 0.4181]], "relaxed_in": "r²SCAN+rVV10", "before_relaxation": {"source": "a calculated one from the Alexandria database", "space_group": "P2_1/m", "cell": {"a": 9.431, "b": 4.174, "c": 10.949, "beta": 114.35}, "sites": [["Cs", "2e", 0.2449, 0.25, 0.2818], ["Ag", "2e", 0.063, 0.25, 0.6003], ["Mn", "2e", 0.686, 0.25, 0.1506], ["Te", "2e", 0.135, 0.25, 0.8769], ["Te", "2e", 0.5182, 0.25, 0.8782], ["Te", "2e", 0.7359, 0.25, 0.4149]]}}, "notes_on_the_results": {"notes": ["Through its 4 Te, Ag shares edges with 2 Ag and 2 Mn, and corners with 2 Ag (Ag–Te–Ag 93°) and 1 Mn. Through its 6 Te, Mn shares edges with 2 Ag and 4 Mn, and a corner with 1 Ag. That count leaves out Cs.", "The magnetic order is undecided, since the lowest states are too close to rank with confidence."], "on_the_method": {"known_error": "On compounds with a large volume per atom in our tests, it missed measured formation enthalpies by 0.06 eV per atom and volumes by 1.7% on average. Its competing phases and elements may have used any of our builds. Put on one zero, their energies agreed within 0.13 meV per atom in nine of ten, but about one magnetic run in fifty ended in another state."}}, "run_times": {"relaxation_and_ground_state": ["The learned potential PET-OMat, first guess at the structure, which DFT may not use (12 atoms): 9 s on 4 vCPUs (Intel Xeon).", "r²SCAN+rVV10 single point (12 atoms, 32 k-points, spin-polarised): 38 s on 4 vCPUs (Intel Xeon).", "r²SCAN+rVV10 single point, 17 runs (spin-polarised): from 12 s (12 atoms, 100 k-points, light settings) to 2.4 min (48 atoms, 72 k-points) on 16 vCPUs (Intel Xeon), summing to 13 min.", "r²SCAN+rVV10 relaxation, 2 runs (spin-polarised): 67 s (12 atoms, 120 k-points, 6 steps) and 2.0 min (48 atoms, 28 k-points, 4 steps) on 16 vCPUs (Intel Xeon).", "r²SCAN+rVV10 single point with band energies (12 atoms, 288 k-points, bands at 184 k-points, spin-polarised): 97 s on 16 vCPUs (Intel Xeon).", "r²SCAN+rVV10 single point with density of states (12 atoms, 70 k-points, 560-point k-mesh for the density of states, spin-polarised): 37 s on 16 vCPUs (Intel Xeon).", "r²SCAN+rVV10+SOC single point with density of states (12 atoms, 70 k-points, 560-point k-mesh for the density of states): 3.9 min on 16 vCPUs (Intel Xeon).", "Together these used 5.9 vCPU-hours."]}}